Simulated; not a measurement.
{"formula": "C8H16CuN8Pt", "space_group": "P-1", "property": "magnetic ground state among collinear orders", "method": {"name": "r²SCAN+rVV10", "program": "dft", "known_error": "On insulators without a U in our tests, it told rightly whether a magnet has a net moment or is an antiferromagnet in 124 of 135, missed measured ordered moments by 0.4 μB on average, and gave an order to 9 of 22 that really have none. Its competing phases and elements may have used one too. Put on one zero, their energies agreed within 0.13 meV per atom in nine of ten, but about one magnetic run in fifty ended in another state."}, "notes": ["The moments are spins alone, and a site's is that within a sphere whose radius is about 0.4 of its atom's shortest bond.", "A label such as N1 counts that element's sites, in the structure's order.", "The values with spin–orbit coupling rest on a further run, with no atom moved and the spins started along c. All the others leave it out.", "Without a U, the gap in r²SCAN+rVV10 of a compound with moments on an open d shell can be several times too narrow."], "caution": "Some of these results are doubtful; see the notes after them.", "structure": {"cell": {"a": 6.407, "b": 6.986, "c": 8.009, "alpha": 106.79, "beta": 91.11, "gamma": 106.89}, "sites": [["Cu", "1a", 0, 0, 0], ["Pt", "1h", 0.5, 0.5, 0.5], ["C", "2i", 0.2219, 0.0623, 0.7051], ["C", "2i", 0.2942, 0.2728, 0.8469], ["C", "2i", 0.2699, 0.5836, 0.397], ["C", "2i", 0.3996, 0.2291, 0.3097], ["N", "2i", 0.1125, 0.2801, 0.9563], ["N", "2i", 0.1329, 0.6219, 0.3274], ["N", "2i", 0.1572, 0.8977, 0.7924], ["N", "2i", 0.3399, 0.0749, 0.1917], ["H", "2i", 0.0108, 0.7022, 0.1151], ["H", "2i", 0.0709, 0.7567, 0.705], ["H", "2i", 0.0774, 0.052, 0.6246], ["H", "2i", 0.1581, 0.4028, 0.0695], ["H", "2i", 0.2959, 0.8793, 0.8409], ["H", "2i", 0.3339, 0.4006, 0.7882], ["H", "2i", 0.3511, 0.0418, 0.6211], ["H", "2i", 0.4393, 0.2862, 0.9291]], "relaxed_in": "r²SCAN+rVV10", "starting_structure": "a measured one from the Crystallography Open Database"}, "values": {"magnetic_order": "ferromagnetic", "kind_of_order_is_decided_in_this_method": false, "net_moment_μB_per_formula_unit": 1.0, "magnetisation_T": 0.036, "site_moments_μB": {"Cu": 0.64, "N1": 0.03, "N3": 0.03}, "with_spin_orbit": {"sizes_of_spin_moments_μB": {"Cu": 0.64}, "net_spin_moment_μB_per_formula_unit": 1.0}, "without_it_on_the_same_k_points": {"sizes_of_spin_moments_μB": {"Cu": 0.64}, "net_spin_moment_μB_per_formula_unit": 1.0}, "list_of_orders": [{"order": "spins opposed in none of the Cu–Cu pairs at 6.41 Å, all at 6.99 Å and none at 8.01 Å", "energy_meV_per_magnetic_atom": -0.1}, {"order": "spins opposed in none of the Cu–Cu pairs at 6.41 Å, all at 6.99 Å and all at 8.01 Å", "energy_meV_per_magnetic_atom": -0.1}, {"order": "spins opposed in none of the Cu–Cu pairs at 6.41 Å, none at 6.99 Å and all at 8.01 Å", "energy_meV_per_magnetic_atom": 0.0}, {"order": "parallel spins", "energy_meV_per_magnetic_atom": 0}, {"order": "spins opposed in all of the Cu–Cu pairs at 6.41 Å, all at 6.99 Å and all at 8.01 Å", "energy_meV_per_magnetic_atom": 0.0}]}, "ground_state": {"method": "r²SCAN+rVV10", "program": "dft", "energy_above_hull_meV_per_atom": 154}, "notes_on_the_results": {"notes": ["By their coarse meshes of k-points, the list's energies can be several meV off.", "The lowest orders that were compared lie within 1 meV per magnetic atom of each other, so in this method the crystal would order only below about 10 K, if at all, unless other pairs of spins couple more strongly.", "Its volume ends 8% smaller than in the measured structure from which it began. The calculation leaves out thermal and zero-point expansion.", "The magnetic order is undecided, since the lowest states are too close to rank with confidence. One of them has opposed spins and no net moment, and the values are for another.", "No state is clearly lower than this one, of those found from nine collinear starts. The list's distances and energies, per Cu, are from rougher runs with fewer k-points, on the structure relaxed from parallel spins. With the full k-points, and relaxed only where that promised a gain, the best other state lies 0.1 meV per Cu lower. That is so slight that parallel spins are shown by convention. The gap depends on the order: in r²SCAN+rVV10 and on the same k-points, another state, with opposed spins and no net moment, has a gap that is 0.06 eV wider. The list leaves out further states, from 0.0 up."]}}